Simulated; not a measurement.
{"molecule": "HfCp2Br", "what": "The cross section and rate for the ionisation of bromobis(cyclopentadienyl)hafnium by electrons, with its polarisability, in the gas", "formula": "C10H10BrHf", "ligands": {"Cp": "cyclopentadienyl"}, "about": "Each species is calculated as one molecule in vacuum, in its lowest form found. Molecules are chosen to fill series, and some have never been made.", "series": ["The ions of MCp2Br, in the gas", "The ions of HfBrX2, in the gas", "The ions of HfCp2X, in the gas", "The ions of HfCpₙBr, in the gas", "The ions of HfCp₃₋ₙBrₙ, in the gas", "The ions of HfCp2Brₙ, in the gas"], "method": {"structure": "The lowest form found of the neutral, a doublet, from starts that the learned potential OrbMol-v2 proposed. It was relaxed in ωB97X-D3(BJ), in PySCF.", "cross_section": "The binary-encounter-Bethe (BEB) model of Kim and Rudd (Phys. Rev. A 50, 3954), a formula with no fitted constant, on the binding and kinetic energies of Hartree–Fock orbitals from PySCF 2.15.1. Those are in def2-TZVP. The level with the largest share (99%) of the orbital that ωB97X-D3(BJ)'s ion lacks is moved to ωB97M-V's vertical ionisation energy, as is any that lies above that, and the others keep Hartree–Fock's energies, which are often too deep. The rates depend strongly on those levels, so they're rougher than the peak. It's the total over all the ions that a collision gives, but leaves out excitation followed by autoionisation. Orbitals of like energies are listed together. Atoms beyond Ne have that basis uncontracted, and SBKJC core potentials, after Huo and Kim (Chem. Phys. Lett. 319, 576). Ionisation from those cores is left out.", "on_G₀W₀'s_levels": "The same sum, on ωB97X-D3(BJ)'s orbitals in that basis, with their binding energies from PySCF's G₀W₀ (density-fitted, by analytic continuation), and with no level moved. Each estimates a band of the photoelectron spectrum, without spin–orbit coupling, though beyond about 20 eV a real band often breaks up into satellites. Levels that DFT puts deeper than 40 eV only keep DFT's energies, and are marked so. A level's make-up is Löwdin's, in the free atoms' orbitals. Each spin has levels of its own, which only roughly stand for the ion's multiplets.", "dipole_and_polarisability": "ωB97M-V without its VV10 term, in PySCF, with all electrons in x2c-TZVPPall and diffuse functions. The polarisability is the electronic part alone, from the dipole in small static fields."}, "checks_against_measurements": ["On 1 measured peak cross section of a transition metal's compound, BEB on Hartree–Fock's levels is off by 0.30 Å² (2.0%), but that is too few to judge. BEB on G₀W₀'s levels is off by 9.7%.", "The rates, and the cross sections away from the peak, aren't checked.", "On 23 measured first photoelectron bands of transition metals' compounds (mostly closed shells), G₀W₀ is off by a mean of 0.25 eV (2.6%) and at most 0.7 eV, which passes the limit of 5% that was set beforehand. Their deeper levels aren't checked.", "On 16 measured polarisabilities (of hydrides, halides, three metallocenes and OsO4), ωB97M-V is off by a mean of 0.31 Å³ (3.6%), which passes the limit of 6% that was set beforehand, as do its trends. It had no case like this one, so this counts as unchecked."], "vertical_ionisation_energy_eV": {"ωB97M-V": 5.93, "PBE0-D3(BJ)": 5.95, "r²SCAN-D4": 6.04, "B2GP-PLYP-D3(BJ)": 5.88}, "Hartree–Fock_orbitals_[binding_eV,kinetic_eV,electrons]": [[6.8, 28.7, 1, "moved to the ionisation energy"], [8.7, 29.0, 2], [9.4, 28.6, 2], [9.8, 29.1, 3], [10.1, 28.6, 1], [10.4, 17.0, 2], [10.8, 19.4, 2], [11.3, 20.5, 2], [14.2, 28.2, 2], [14.7, 36.6, 8], [15.4, 33.9, 8], [15.7, 24.1, 2], [19.6, 26.1, 4], [20.5, 35.6, 8], [26.3, 14.1, 2], [26.6, 41.2, 8], [32.2, 38.7, 4], [43.0, 44.0, 1], [44.4, 42.4, 5], [80.6, 33.0, 2], [306.0, 435.9, 20]], "BEB_cross_section_Å²": {"8 eV": 0.511, "10 eV": 1.32, "12 eV": 3.48, "15 eV": 6.94, "20 eV": 13.2, "30 eV": 22.0, "50 eV": 28.8, "70 eV": 30.0, "100 eV": 28.8, "200 eV": 22.4, "500 eV": 13.0, "1000 eV": 7.85}, "its_peak": {"eV": 70, "Å²": 30.0}, "BEB_rate_coefficient_for_Maxwellian_electrons_m³_per_s": {"kT = 2 eV": {"value": 2.1e-15, "with_the_methods'_highest_and_lowest_ionisation_energies": [2e-15, 2.1e-15]}, "kT = 3 eV": {"value": 1.1e-14, "with_the_methods'_highest_and_lowest_ionisation_energies": [1.1e-14, 1.1e-14]}, "kT = 5 eV": {"value": 5.5e-14, "with_the_methods'_highest_and_lowest_ionisation_energies": [5.4e-14, 5.5e-14]}, "kT = 10 eV": {"value": 2.4e-13, "with_the_methods'_highest_and_lowest_ionisation_energies": [2.4e-13, 2.4e-13]}}, "on_G₀W₀'s_levels": {"G₀W₀_levels_[binding_eV,kinetic_eV,electrons,make-up]": [[5.8, 29.0, 1, "74% Hf 5d"], [8.5, 29.0, 2, "57% C 2p, 38% Br 4p"], [9.2, 30.1, 2, "90% C 2p"], [9.5, 30.8, 3, "82% C 2p"], [9.7, 30.0, 1, "86% C 2p"], [9.9, 17.5, 2, "89% Br 4p"], [10.2, 21.5, 2, "56% Br 4p, 28% C 2p"], [10.6, 21.1, 2, "82% Br 4p"], [13.2, 34.9, 6, "81% C 2p"], [13.4, 37.2, 4, "78% C 2p"], [14.0, 34.4, 8, "71% C 2p, 25% H 1s"], [14.1, 24.7, 2, "85% C 2p"], [17.7, 26.5, 4, "56% C 2p, 30% H 1s"], [18.2, 36.4, 8, "49% C 2p, 25% C 2s"], [22.3, 14.3, 2, "90% Br 4s"], [22.7, 41.9, 8, "54% C 2s, 29% C 2p"], [27.1, 39.2, 4, "62% C 2s, 24% C 2p"], [38.7, 43.7, 1, "98% Hf 5p"], [40.5, 42.6, 5, "96% Hf 5p", "DFT's"], [72.5, 33.5, 2, "96% Hf 5s", "DFT's"], [280.1, 435.4, 20, "99% C 1s", "DFT's"]], "BEB_cross_section_Å²": {"8 eV": 0.549, "10 eV": 1.58, "12 eV": 4.14, "15 eV": 8.49, "20 eV": 15.8, "30 eV": 25.8, "50 eV": 33.0, "70 eV": 34.0, "100 eV": 32.4, "200 eV": 25.0, "500 eV": 14.4, "1000 eV": 8.67}, "its_peak": {"eV": 66, "Å²": 34.0}, "BEB_rate_coefficient_for_Maxwellian_electrons_m³_per_s": {"kT = 2 eV": 2.5e-15, "kT = 3 eV": 1.3e-14, "kT = 5 eV": 6.5e-14, "kT = 10 eV": 2.8e-13}, "agreement": "Its first level, at 5.84 eV, is 1% below ωB97M-V's vertical ionisation energy. Its peak is 14% above that on Hartree–Fock's levels, and its rate at kT = 3 eV is 19% above theirs."}, "in_ωB97M-V": {"dipole_moment_D": 3.48, "mean_polarisability_Å³": 23.8}, "atoms_in_ωB97X-D3(BJ)_Å": "Hf 0.000 0.000 0.000; C 0.399 0.008 -2.466; C 0.215 1.353 -2.073; C -1.114 1.501 -1.582; C -1.751 0.233 -1.701; C -0.811 -0.696 -2.228; H 1.327 -0.423 -2.842; H 0.979 2.129 -2.095; H -1.578 2.428 -1.248; H -2.788 0.018 -1.448; H -0.996 -1.748 -2.447; C -1.671 0.096 1.816; C -1.897 -1.106 1.089; C -0.766 -1.955 1.260; C 0.141 -1.281 2.126; C -0.413 -0.026 2.464; H -2.355 0.941 1.896; H -2.789 -1.347 0.514; H -0.649 -2.963 0.863; H 1.120 -1.645 2.436; H 0.067 0.737 3.078; Br 2.450 0.597 0.414", "run_times": ["ωB97X-D3(BJ) relaxations of a neutral species, with its vibrations, and its single points in four functionals and with spin–orbit coupling, and its ions at that structure, its Hartree–Fock orbitals and its dipole in small fields, in PySCF (22 atoms): 2,700 s on 16 vCPUs (AMD EPYC).", "ωB97X-D3(BJ) single points of a neutral and its cation, with the neutral's Hartree–Fock orbitals and G0W0 levels, in PySCF (22 atoms): 563 s on 16 vCPUs (AMD EPYC)."]}